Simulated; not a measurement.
{"formula": "Cs2AsTe3", "space_group": "P2_1/c", "property": "refractive index and optical absorption", "method": {"name": "r²SCAN+rVV10 by independent particles, moved to HSE06's gap, without excitons, local fields, phonons or spin–orbit coupling", "program": "dft", "known_error": "In our tests on 54 crystals with direct gaps over 1.2 eV, it missed the refractive index measured below the gap by 3% on average, while Abbe numbers were about a quarter too high, and absorption near the edge was often only half the measured."}, "notes": ["Local fields, which are strong in a molecule or a molecular ion, would lower the index most along its bonds, and can halve the birefringence. If p, d or f levels of Te form a band edge, spin–orbit coupling mixes them, which can brighten a weak or forbidden transition, though not one that parity forbids, and can shrink the spread between polarisations.", "The onsets share the error of HSE06's gap. In our tests on 150 semiconductors to which it gave 1 to 4 eV, HSE06 missed the measured gap by 0.3 eV on average, and was up to about 1 eV too narrow in ionic ones.", "The remaining notes are on the crystal's structure and ground state.", "Without spin–orbit coupling, a narrow gap in r²SCAN+rVV10 of a compound of Sb, Te, Hg or Tl can be too wide as well as too narrow."], "caution": "Some of these results are doubtful; see the notes after them.", "values": {"refractive_index_at_long_wavelengths": 2.7, "electronic_permittivity": 7.29, "refractive_index_at_589_nm": 2.87, "refractive_index_at_589_nm_by_polarisation": {"nearly perpendicular to the bc plane": 2.82, "at 9° from c": 2.53, "along b": 3.49}, "birefringence_at_long_wavelengths": 0.689, "birefringence_at_589_nm": 0.959, "abbe_number": null, "onset_of_direct_absorption_at_1_per_μm_eV": 1.59, "onset_above_band_gap_eV": 0.16, "onset_of_direct_absorption_at_10_per_μm_eV": 1.81, "direct_absorption_at_589_nm_per_μm": 21, "efficiency_of_an_ideal_solar_cell_0.5_μm_thick_by_direct_absorption_percent": 26.9}, "structure": {"cell": {"a": 10.765, "b": 9.447, "c": 11.317, "beta": 118.61}, "sites": [["Cs", "4e", 0.2322, 0.1083, 0.0296], ["Cs", "4e", 0.2464, 0.5909, 0.2031], ["As", "4e", 0.4559, 0.6015, 0.9256], ["Te", "4e", 0.0263, 0.7254, 0.8375], ["Te", "4e", 0.1916, 0.0039, 0.3475], ["Te", "4e", 0.4992, 0.7163, 0.6099]], "relaxed_in": "r²SCAN+rVV10", "starting_structure": "a calculated one from the Materials Project"}, "ground_state": {"method": "r²SCAN+rVV10", "program": "dft", "energy_above_hull_meV_per_atom": 6, "magnetic_order": "none"}, "notes_on_the_results": {"notes": ["Every transition is moved up by 0.40 eV, which makes the least direct gap 1.52 eV, as in HSE06. The band gap in HSE06 is 1.42 eV, and without phonons nothing is absorbed between the two.", "The transition across r²SCAN+rVV10's least direct gap, at Γ, is weak: its Kane energy 2|p|²/m is 0.17 eV, as a mean over polarisations. The first transition at that point whose mean Kane energy is 1 eV or more lies 1.41 eV higher.", "Some polarisation reaches 1 per μm at 1.52 eV, and at 1.83 eV all of them do, a spread of 0.31 eV. The first polarisation lies along b and the last at 4° from c, 90° apart.", "Up to 9 eV, the mean ε₂, smoothed by 0.1 eV, has peaks of 6.9 at 2.0 eV, 6.9 at 3.0 eV and 6.7 at 6.3 eV.", "Light of 589 nm lies above the direct gap, so the index there is the real part of a complex one, which we haven't tested and which can change fast with the wavelength. The mean index doesn't rise from 656 nm to 486, where it is 3.60 and 2.80, so it has no Abbe number.", "Sunlight (AM1.5G) offers 31.9 mA/cm² above the band gap of 1.42 eV, of which a film 500 nm thick on a mirror, with no reflection at its front, absorbs 26.0 by direct transitions. With only the radiative loss of a perfect absorber with that gap, a film's efficiency would be 26.9%.", "Spin–orbit coupling, which is left out, narrows the least direct gap by 0.06 eV, and may move the onsets by as much."]}, "run_times": {"this_property": ["HSE06 single point with band energies (24 atoms, 6 k-points, bands at 7 k-points): 48 s on 32 vCPUs (AMD EPYC).", "r²SCAN+rVV10 single point with independent-particle optics (24 atoms, 3×3×3 k-mesh, 167 empty bands, k·p interpolation between the k-points): 18 min on 16 vCPUs (Intel Xeon).", "r²SCAN+rVV10 single point with independent-particle optics (24 atoms, 3×3×3 k-mesh, 1 k-point for the optics, 43 empty bands): 4.5 min on 4 vCPUs (Intel Xeon Platinum 8259CL).", "Together these used 5.7 vCPU-hours."]}}